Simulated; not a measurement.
{"material": "La₂Ni₃ on 6H-SiC(0001)", "family": "contacts to silicon carbide", "design": {"semiconductor": "6H-SiC", "face": "(0001)", "contact": "La2Ni3"}, "name": "La₂Ni₃ on 6H-SiC(0001)", "semiconductor": "6H-SiC", "semiconductor_face": "(0001)", "contact": "La2Ni3", "contact_structure": "relaxed from COD 1540869", "contact_space_group": "Cmce", "spin": "none, so any magnetic order is left out", "terminating_element": null, "segregated_element": null, "method": "Periodic cells of alternating semiconductor and contact, each with two interfaces and its own orientation of the contact, which takes the strain. The learned potential PET-MAD chose each cell's endings and arrangement. Our DFT code then relaxed all but the semiconductor's middle in r²SCAN (PAW, 480 eV). A barrier joins r²SCAN's Fermi level to the bulk's HSE06 band edges through the electrostatic potential in that middle, with spin–orbit coupling in the valence edge. It is the named face's, and the interface energy is the mean of that face's and the opposite one's. The interface energy is against the bulk semiconductor and the strained contact, whose strain energy is the learned potential's, at the chemical potentials given, which are in the middle of any range that is left free, and against the pure element for any added atoms. That with no reservoir has each cell at the potentials that favour it least, of those that the two crystals allow. A relaxation has settled once its forces are under 0.12 eV/Å and the next step promises under 0.03 eV, or once they are under 0.35 eV/Å and two steps have gained under 0.03 eV.", "check_against_measurements": {"summary": "This method failed its comparison with measurements on such contacts. Against 8 published barriers of cleanly laid or reacted contacts on bare 6H-SiC, it was 0.39 eV off (root mean square), and 0.18 eV too high on average. Seven more, on oxygen-covered 3C-SiC, were 0.71 eV too low. Over all 15, the difference between two contacts was 0.51 eV off, which is worse than the 0.41 eV of predicting none, and had the right sign in only 12 of 23 pairs that differ by 0.2 eV or more. Most compounds, and interface energies, are unchecked. The calculated gaps are 0.11 to 0.14 eV under the measured ones in Hara's thesis (Kyoto University). So these values are this method's, and aren't known to be a real contact's.", "properties": {}}, "notes": ["with one cell, the barrier is that of the arrangement found, and another search could give a different one", "on this polar face the barrier is rough, as the potential's slope in the semiconductor's middle is followed in a straight line to the face", "every interface is clean and at 0 K; the search lets the outer 3 to 4 Å of each crystal mix, which for a reactive metal can take up most or all of the contact, as that may be only 11 Å thick", "the search is short and can miss the lowest arrangement, and the barriers have no image lowering or band bending", "the k-mesh is shifted to leave out the zone's centre, so states at a band's very edge aren't sampled; a negative barrier means that the Fermi level lies in the band, and its size is rough", "VASP supplied the band edges' small steps from the k-mesh to the true extrema, and the spin–orbit shift", "the search could add or remove outer atoms, so the element that meets the contact needn't be the one that usually ends this face"], "electron_barrier_eV": 0.95, "hole_barrier_eV": 1.96, "hse06_band_gap_eV": 2.91, "interface_energy_J_per_m2": 0.96, "interface_energy_with_no_reservoir_J_per_m2": 1.38, "values_are": "means over the cells", "cells_without_a_result": 0, "barrier_standard_error_eV": 0.27, "barrier_standard_error_is": "from the 0.27 eV by which such a contact's cells usually scatter", "chemical_potentials_against_the_elements_eV": {"Si": -0.36, "C": -0.36, "La": -0.34, "Ni": -0.23}, "cells": [{"contact_face": "(010)", "contact_strains_percent": [0.9, -7.0], "area_angstrom2": 73.8, "formula": "C72La24Ni39Si81", "electron_barrier_eV": 0.95, "hole_barrier_eV": 1.96, "interface_energy_J_per_m2": 0.96, "rough_electron_barrier_at_the_opposite_face_eV": 1.1, "k_mesh": [4, 4, 1], "largest_force_eV_per_angstrom": 0.053, "relaxation_settled": true, "thickest_mixed_layer_angstrom": 0.0, "contact_atoms": 63, "contact_atoms_over_3.6_angstrom_from_the_semiconductors": 40, "structure_from_the_learned_potential": {"lattice_angstrom": [[9.23, 0.0, 0.0], [-4.615, 7.993, 0.0], [-1.93, 1.446, 37.287]], "species": ["La", "La", "La", "La", "Ni", "Ni", "Ni", "Ni", "Ni", "Ni", "Ni", "Ni", "Ni", "Si", "Si", "Si", "Si", "Si", "Si", "Si", "Si", "Si", "C", "C", "C", "C", "C", "C", "C", "C", "C", "Si", "Si", "Si", "Si", "Si", "Si", "Si", "Si", "Si", "C", "C", "C", "C", "C", "C", "C", "C", "C", "Si", "Si", "Si", "Si", "Si", "Si", "Si", "Si", "Si", "C", "C", "C", "C", "C", "C", "C", "C", "C", "Si", "Si", "Si", "Si", "Si", "Si", "Si", "Si", "Si", "C", "C", "C", "C", "C", "C", "C", "C", "C", "Si", "Si", "Si", "Si", "Si", "Si", "Si", "Si", "Si", "C", "C", "C", "C", "C", "C", "C", "C", "C", "Si", "Si", "Si", "Si", "Si", "Si", "Si", "Si", "Si", "C", "C", "C", "C", "C", "C", "C", "C", "C", "Si", "Si", "Si", "Si", "Si", "Si", "Si", "Si", "Si", "C", "C", "C", "C", "C", "C", "C", "C", "C", "Si", "Si", "Si", "Si", "Si", "Si", "Si", "Si", "Si", "C", "C", "C", "C", "C", "C", "C", "C", "C", "Si", "Si", "Si", "Si", "Si", "Si", "Si", "Si", "Si", "Ni", "Ni", "Ni", "Ni", "Ni", "Ni", "La", "La", "La", "La", "La", "La", "La", "La", "Ni", "Ni", "Ni", "Ni", "Ni", "Ni", "Ni", "Ni", "Ni", "Ni", "Ni", "Ni", "La", "La", "La", "La", "La", "La", "La", "La", "Ni", "Ni", "Ni", "Ni", "Ni", "Ni", "Ni", "Ni", "Ni", "Ni", "Ni", "Ni", "La", "La", "La", "La"], "cartesian_positions_angstrom": [[2.665, 5.54, -12.58], [8.089, 0.822, -12.619], [4.787, 1.709, -12.617], [6.175, 5.131, -12.372], [-1.208, 7.528, -11.481], [0.731, 3.13, -11.427], [-0.162, 5.293, -11.181], [1.652, 0.978, -11.14], [1.256, 7.458, -11.076], [4.755, 7.023, -10.974], [-1.584, 2.957, -11.046], [3.025, 3.409, -11.028], [5.326, 3.162, -10.481], [-0.082, 1.616, -9.839], [6.452, 1.398, -9.826], [4.28, 4.97, -9.823], [1.529, 4.605, -9.804], [2.977, 7.151, -9.713], [3.354, 1.585, -9.815], [-1.748, 4.668, -9.677], [-2.737, 7.037, -9.69], [-0.214, 6.892, -9.598], [6.189, 1.731, -7.915], [0.016, 1.762, -7.928], [4.582, 4.516, -7.924], [1.512, 4.449, -7.895], [3.127, 1.746, -7.916], [-1.57, 4.441, -7.819], [3.055, 7.114, -7.82], [-3.05, 7.13, -7.823], [-0.011, 7.074, -7.77], [4.646, 2.687, -7.334], [1.561, 2.649, -7.316], [-1.527, 2.644, -7.268], [0.004, 0.003, -7.242], [-0.018, 5.295, -7.187], [3.046, 5.336, -7.222], [6.126, 5.35, -7.217], [1.53, 7.99, -7.196], [3.086, 0.01, -7.179], [-0.001, 0.001, -5.35], [7.696, 2.657, -5.366], [6.142, 5.333, -5.335], [-1.536, 8.0, -5.313], [1.546, 2.659, -5.392], [-0.004, 5.317, -5.317], [1.531, 7.993, -5.323], [4.627, 2.677, -5.402], [3.064, 5.327, -5.339], [3.075, 7.107, -4.712], [6.153, 1.783, -4.725], [4.609, 4.439, -4.721], [-3.08, 7.109, -4.708], [0.006, 1.777, -4.728], [-1.548, 4.432, -4.714], [-0.001, 7.101, -4.7], [3.087, 1.789, -4.729], [1.537, 4.428, -4.715], [3.077, 7.105, -2.831], [6.153, 1.776, -2.831], [4.615, 4.441, -2.831], [-3.077, 7.105, -2.831], [0.0, 1.776, -2.831], [-1.538, 4.441, -2.831], [0.0, 7.105, -2.831], [3.077, 1.776, -2.831], [1.538, 4.441, -2.831], [1.538, 6.217, -2.204], [4.615, 0.888, -2.204], [3.077, 3.553, -2.204], [4.615, 6.217, -2.204], [7.692, 0.888, -2.204], [6.153, 3.553, -2.204], [-1.538, 6.217, -2.204], [1.538, 0.888, -2.204], [0.0, 3.553, -2.204], [1.538, 6.217, -0.317], [4.615, 0.888, -0.317], [3.077, 3.553, -0.317], [4.615, 6.217, -0.317], [7.692, 0.888, -0.317], [6.153, 3.553, -0.317], [-1.538, 6.217, -0.317], [1.538, 0.888, -0.317], [0.0, 3.553, -0.317], [0.0, 0.0, 0.314], [7.692, 2.664, 0.314], [6.153, 5.329, 0.314], [-1.538, 7.993, 0.314], [1.538, 2.664, 0.314], [0.0, 5.329, 0.314], [1.538, 7.993, 0.314], [4.615, 2.664, 0.314], [3.077, 5.329, 0.314], [0.0, 0.0, 2.206], [7.692, 2.664, 2.206], [6.153, 5.329, 2.206], [-1.538, 7.993, 2.206], [1.538, 2.664, 2.206], [0.0, 5.329, 2.206], [1.538, 7.993, 2.206], [4.615, 2.664, 2.206], [3.077, 5.329, 2.206], [1.538, 6.217, 2.831], [4.615, 0.888, 2.831], [3.077, 3.553, 2.831], [4.615, 6.217, 2.831], [7.692, 0.888, 2.831], [6.153, 3.553, 2.831], [-1.538, 6.217, 2.831], [1.538, 0.888, 2.831], [0.0, 3.553, 2.831], [1.536, 6.222, 4.723], [4.617, 0.886, 4.719], [3.078, 3.55, 4.724], [4.62, 6.221, 4.728], [7.692, 0.888, 4.715], [6.155, 3.553, 4.719], [-1.541, 6.22, 4.731], [1.538, 0.884, 4.728], [-0.004, 3.552, 4.723], [3.078, 7.11, 5.343], [6.155, 1.775, 5.334], [4.62, 4.443, 5.342], [-3.075, 7.107, 5.371], [-0.004, 1.771, 5.341], [-1.543, 4.445, 5.35], [-0.004, 7.109, 5.355], [3.081, 1.767, 5.344], [1.536, 4.443, 5.331], [1.534, 4.445, 7.212], [6.156, 1.775, 7.218], [4.621, 4.444, 7.233], [3.078, 7.115, 7.235], [-0.004, 1.768, 7.236], [3.084, 1.762, 7.24], [-1.546, 4.449, 7.251], [-0.003, 7.111, 7.258], [-3.075, 7.108, 7.296], [1.544, 2.666, 7.812], [3.074, 5.333, 7.819], [7.683, 2.665, 7.845], [4.625, 2.662, 7.838], [1.54, 8.003, 7.866], [0.003, 5.332, 7.859], [4.604, 7.992, 7.896], [6.144, 5.327, 7.905], [-1.529, 7.992, 7.928], [1.558, 2.665, 9.673], [3.066, 5.334, 9.688], [7.676, 2.672, 9.719], [4.637, 2.657, 9.724], [6.155, 0.017, 9.76], [0.015, 5.329, 9.768], [4.585, 7.987, 9.851], [6.125, 5.322, 9.859], [-1.521, 7.986, 9.896], [0.01, 1.811, 10.299], [1.566, 4.437, 10.333], [-1.513, 4.445, 10.377], [3.099, 1.828, 10.379], [4.538, 4.408, 10.383], [6.15, 1.78, 10.471], [3.018, 7.067, 10.436], [0.076, 7.073, 10.487], [-3.104, 7.105, 10.511], [1.467, 2.665, 11.845], [-1.372, 2.747, 11.88], [3.072, 5.328, 11.994], [1.495, 7.262, 12.345], [3.899, 3.018, 12.265], [5.764, 1.601, 12.759], [6.065, 5.028, 12.934], [8.912, 0.462, 13.066], [3.104, 0.139, 12.958], [0.262, 4.747, 13.204], [3.78, 6.04, 15.078], [6.656, 2.492, 14.898], [0.749, 7.378, 15.168], [2.883, 2.838, 14.78], [1.084, 0.618, 15.567], [-1.063, 4.762, 15.729], [0.063, 2.693, 15.807], [-2.315, 6.659, 15.364], [1.239, 4.718, 16.489], [3.381, 0.628, 16.563], [8.081, 0.649, 16.532], [5.809, 4.69, 16.473], [2.359, 6.669, 17.526], [4.63, 2.66, 17.208], [5.787, 0.694, 17.48], [3.513, 4.653, 17.433], [-1.722, 3.023, 18.117], [-3.845, 7.108, 17.898], [1.694, 2.37, 18.005], [-0.637, 6.255, 18.031], [7.535, 0.193, 19.94], [5.053, 4.45, 19.905], [4.148, 1.079, 19.858], [1.725, 5.032, 19.988], [-0.032, 2.666, 20.531], [-2.303, 6.7, 20.534], [-1.205, 4.675, 20.552], [1.181, 0.701, 20.532], [-0.041, 6.642, 21.49], [2.261, 2.702, 21.44], [6.923, 2.692, 21.42], [4.706, 6.746, 21.642], [5.764, 0.679, 22.179], [3.466, 4.699, 22.314], [4.614, 2.7, 22.141], [2.302, 6.669, 22.339], [-2.81, 5.086, 23.031], [-0.515, 1.096, 23.005], [0.34, 4.239, 22.971], [2.827, 0.358, 22.988]]}, "structure_relaxed_in_r2scan": {"lattice_angstrom": [[9.23, 0.0, 0.0], [-4.615, 7.993, 0.0], [-1.941, 1.398, 37.49]], "species": ["La", "La", "La", "La", "Ni", "Ni", "Ni", "Ni", "Ni", "Ni", "Ni", "Ni", "Ni", "Si", "Si", "Si", "Si", "Si", "Si", "Si", "Si", "Si", "C", "C", "C", "C", "C", "C", "C", "C", "C", "Si", "Si", "Si", "Si", "Si", "Si", "Si", "Si", "Si", "C", "C", "C", "C", "C", "C", "C", "C", "C", "Si", "Si", "Si", "Si", "Si", "Si", "Si", "Si", "Si", "C", "C", "C", "C", "C", "C", "C", "C", "C", "Si", "Si", "Si", "Si", "Si", "Si", "Si", "Si", "Si", "C", "C", "C", "C", "C", "C", "C", "C", "C", "Si", "Si", "Si", "Si", "Si", "Si", "Si", "Si", "Si", "C", "C", "C", "C", "C", "C", "C", "C", "C", "Si", "Si", "Si", "Si", "Si", "Si", "Si", "Si", "Si", "C", "C", "C", "C", "C", "C", "C", "C", "C", "Si", "Si", "Si", "Si", "Si", "Si", "Si", "Si", "Si", "C", "C", "C", "C", "C", "C", "C", "C", "C", "Si", "Si", "Si", "Si", "Si", "Si", "Si", "Si", "Si", "C", "C", "C", "C", "C", "C", "C", "C", "C", "Si", "Si", "Si", "Si", "Si", "Si", "Si", "Si", "Si", "Ni", "Ni", "Ni", "Ni", "Ni", "Ni", "La", "La", "La", "La", "La", "La", "La", "La", "Ni", "Ni", "Ni", "Ni", "Ni", "Ni", "Ni", "Ni", "Ni", "Ni", "Ni", "Ni", "La", "La", "La", "La", "La", "La", "La", "La", "Ni", "Ni", "Ni", "Ni", "Ni", "Ni", "Ni", "Ni", "Ni", "Ni", "Ni", "Ni", "La", "La", "La", "La"], "cartesian_positions_angstrom": [[2.631, 5.59, -12.554], [8.085, 0.869, -12.689], [4.765, 1.75, -12.604], [6.189, 5.159, -12.35], [-1.186, 7.619, -11.322], [0.7, 3.123, -11.426], [-0.126, 5.32, -11.219], [1.602, 0.976, -11.139], [1.286, 7.531, -11.087], [4.721, 7.044, -10.944], [-1.62, 2.997, -11.035], [2.988, 3.408, -11.031], [5.276, 3.141, -10.484], [-0.142, 1.592, -9.84], [6.474, 1.437, -9.81], [4.262, 4.968, -9.837], [1.51, 4.575, -9.788], [2.965, 7.19, -9.69], [3.319, 1.59, -9.819], [-1.678, 4.691, -9.675], [-2.748, 7.045, -9.7], [-0.095, 6.854, -9.591], [6.186, 1.727, -7.903], [0.009, 1.755, -7.932], [4.579, 4.516, -7.934], [1.513, 4.443, -7.886], [3.123, 1.737, -7.925], [-1.565, 4.442, -7.826], [3.059, 7.11, -7.811], [-3.036, 7.121, -7.831], [0.0, 7.068, -7.766], [4.64, 2.686, -7.346], [1.556, 2.64, -7.323], [-1.528, 2.64, -7.271], [0.011, 0.0, -7.249], [-0.014, 5.292, -7.18], [3.048, 5.331, -7.22], [6.128, 5.346, -7.224], [1.538, 7.989, -7.187], [3.093, 0.002, -7.184], [0.002, -0.002, -5.349], [7.698, 2.657, -5.362], [6.143, 5.33, -5.335], [-1.532, 7.998, -5.314], [1.546, 2.656, -5.391], [-0.003, 5.315, -5.311], [1.533, 7.993, -5.314], [4.626, 2.677, -5.401], [3.066, 5.326, -5.334], [3.078, 7.105, -4.714], [6.153, 1.783, -4.728], [4.61, 4.438, -4.724], [-3.079, 7.108, -4.712], [0.008, 1.774, -4.731], [-1.547, 4.43, -4.715], [0.0, 7.1, -4.701], [3.087, 1.787, -4.734], [1.538, 4.425, -4.717], [3.077, 7.105, -2.831], [6.153, 1.776, -2.831], [4.615, 4.441, -2.831], [-3.077, 7.105, -2.831], [0.0, 1.776, -2.831], [-1.538, 4.441, -2.831], [0.0, 7.105, -2.831], [3.077, 1.776, -2.831], [1.538, 4.441, -2.831], [1.538, 6.217, -2.204], [4.615, 0.888, -2.204], [3.077, 3.553, -2.204], [4.615, 6.217, -2.204], [7.692, 0.888, -2.204], [6.153, 3.553, -2.204], [-1.538, 6.217, -2.204], [1.538, 0.888, -2.204], [0.0, 3.553, -2.204], [1.538, 6.217, -0.317], [4.615, 0.888, -0.317], [3.077, 3.553, -0.317], [4.615, 6.217, -0.317], [7.692, 0.888, -0.317], [6.153, 3.553, -0.317], [-1.538, 6.217, -0.317], [1.538, 0.888, -0.317], [0.0, 3.553, -0.317], [0.0, 0.0, 0.314], [7.692, 2.664, 0.314], [6.153, 5.329, 0.314], [-1.538, 7.993, 0.314], [1.538, 2.664, 0.314], [0.0, 5.329, 0.314], [1.538, 7.993, 0.314], [4.615, 2.664, 0.314], [3.077, 5.329, 0.314], [0.0, 0.0, 2.206], [7.692, 2.664, 2.206], [6.153, 5.329, 2.206], [-1.538, 7.993, 2.206], [1.538, 2.664, 2.206], [0.0, 5.329, 2.206], [1.538, 7.993, 2.206], [4.615, 2.664, 2.206], [3.077, 5.329, 2.206], [1.538, 6.217, 2.831], [4.615, 0.888, 2.831], [3.077, 3.553, 2.831], [4.615, 6.217, 2.831], [7.692, 0.888, 2.831], [6.153, 3.553, 2.831], [-1.538, 6.217, 2.831], [1.538, 0.888, 2.831], [0.0, 3.553, 2.831], [1.538, 6.22, 4.718], [4.617, 0.884, 4.713], [3.079, 3.548, 4.717], [4.62, 6.219, 4.725], [7.692, 0.886, 4.71], [6.156, 3.551, 4.714], [-1.54, 6.219, 4.726], [1.54, 0.882, 4.722], [-0.004, 3.55, 4.717], [3.079, 7.11, 5.341], [6.154, 1.773, 5.331], [4.621, 4.44, 5.338], [-3.074, 7.105, 5.37], [-0.002, 1.768, 5.337], [-1.542, 4.443, 5.345], [-0.002, 7.108, 5.352], [3.082, 1.766, 5.34], [1.536, 4.441, 5.325], [1.537, 4.44, 7.198], [6.156, 1.771, 7.211], [4.623, 4.439, 7.224], [3.08, 7.11, 7.23], [-0.003, 1.764, 7.223], [3.087, 1.758, 7.226], [-1.545, 4.445, 7.236], [-0.001, 7.107, 7.249], [-3.072, 7.105, 7.291], [1.547, 2.659, 7.798], [3.076, 5.327, 7.811], [7.685, 2.663, 7.834], [4.624, 2.657, 7.836], [1.541, 7.998, 7.865], [0.004, 5.325, 7.85], [4.607, 7.989, 7.898], [6.147, 5.321, 7.905], [-1.525, 7.99, 7.93], [1.566, 2.658, 9.649], [3.071, 5.324, 9.673], [7.684, 2.672, 9.696], [4.644, 2.649, 9.72], [6.161, 0.018, 9.756], [0.018, 5.324, 9.739], [4.595, 7.987, 9.842], [6.134, 5.316, 9.838], [-1.512, 7.986, 9.88], [0.02, 1.817, 10.286], [1.56, 4.428, 10.317], [-1.503, 4.449, 10.381], [3.094, 1.824, 10.377], [4.547, 4.405, 10.361], [6.164, 1.782, 10.458], [3.026, 7.059, 10.408], [0.071, 7.057, 10.48], [-3.091, 7.098, 10.517], [1.469, 2.683, 11.861], [-1.365, 2.737, 11.862], [3.067, 5.316, 11.957], [1.501, 7.254, 12.363], [3.893, 3.003, 12.286], [5.77, 1.605, 12.756], [6.079, 5.006, 12.912], [8.928, 0.462, 12.999], [3.122, 0.129, 12.955], [0.271, 4.805, 13.135], [3.819, 6.1, 15.022], [6.66, 2.434, 14.856], [0.725, 7.361, 15.228], [2.871, 2.866, 14.755], [1.021, 0.65, 15.623], [-1.03, 4.842, 15.677], [0.055, 2.757, 15.92], [-2.395, 6.703, 15.396], [1.291, 4.77, 16.48], [3.339, 0.644, 16.558], [8.057, 0.682, 16.602], [5.824, 4.678, 16.387], [2.372, 6.698, 17.603], [4.612, 2.667, 17.128], [5.686, 0.675, 17.604], [3.585, 4.697, 17.476], [-1.791, 3.028, 18.071], [-3.911, 7.105, 17.953], [1.724, 2.454, 18.037], [-0.628, 6.219, 18.045], [7.534, 0.309, 20.069], [5.124, 4.396, 20.026], [4.046, 1.012, 20.002], [1.777, 5.132, 20.091], [0.006, 2.737, 20.522], [-2.345, 6.716, 20.711], [-1.175, 4.728, 20.616], [1.13, 0.711, 20.722], [-0.06, 6.663, 21.652], [2.26, 2.719, 21.538], [6.936, 2.721, 21.493], [4.653, 6.737, 21.748], [5.775, 0.691, 22.283], [3.452, 4.698, 22.426], [4.606, 2.698, 22.248], [2.288, 6.67, 22.5], [-2.842, 5.072, 23.168], [-0.545, 1.106, 23.147], [0.39, 4.285, 23.064], [2.824, 0.361, 23.236]]}}], "notes_on_the_results": {"notes": ["the search could add or remove atoms at the chemical potentials given, as if from a reservoir, and the interface energy includes what that gained; had the two crystals been their only source, with pure elements left over, the same cells would give 1.38 J/m², or less if those elements reacted in turn"]}, "run_times": ["structure search with the learned potential PET-MAD (216 atoms): 814 s on 16 vCPUs (Intel Xeon).", "r²SCAN relaxation in our DFT code (216 atoms): 470 s on 16 vCPUs (Intel Xeon).", "r²SCAN single point in our DFT code (216 atoms): 2,116 s on 16 vCPUs (AMD EPYC)."]}